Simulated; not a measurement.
{"formula": "ZrGe2O6", "space_group": "C2/c", "property": "point defect", "of": {"defect": "Sb on Ge's site"}, "method": {"name": "r²SCAN supercell at one k-point, searched from several starting structures in PBEsol, relaxed in VASP, given its energies by single points in our DFT code, corrected for its size, and set against HSE06's band edges", "program": "VASP 6.6.1 for the supercells' structures, with our DFT code for their energies, our DFT code for the band edges and the permittivity, and pydefect 0.10.1 for the correction", "known_error": "Twenty donors' levels were 0.15 eV from measured ones on average, but the seven deeper than 0.1 eV were 0.4 off and the worst 1.4; formation energies were 0.5 eV off for Schottky and Frenkel pairs, nearly all in halides, and a like calculation of neutral oxygen vacancies was 0.8 eV off. All those tests but the oxygen vacancies' had VASP's energies for the supercells, and not our DFT code's. The cells weren't relaxed again in our DFT code, which would usually change the energies only slightly. A capture's relaxation and emission peak are more sensitive to that."}, "notes": ["Charges from +1 to −1 were calculated, in a supercell of 72 atoms whose images lie 10.2 Å apart. There, at one mean-value k-point, away from Γ, VASP relaxed 13 defect structures with PBEsol, and then, with r²SCAN, the best at each charge that the defect held. A relaxation stops, often at its first step in the second functional, once it is predicted to gain under 4 meV more in the first or 8 meV in the second, and that gain is counted. One that runs out of steps may have up to 50 meV left. The size correction (after Kumagai and Oba) uses a static permittivity of 7.7 to 9.5 by axis.", "The remaining notes are on the crystal's structure and ground state.", "The gap in r²SCAN is typically 20 to 30% too narrow, by our tests."], "caution": "Some of these results are doubtful; see the notes after them.", "values": {"host_band_gap_eV": 6.05, "stable_charges": [1, -1], "transition_levels": [{"charges": "+1/-1", "above_valence_band_eV": 3.41, "below_conduction_band_eV": 2.64}], "formation_energy_with_fermi_level_at_valence_band_top_eV": {"+1": -1.96, "0": 1.94, "-1": 4.86}, "formation_energy_with_fermi_level_in_mid_gap_eV": 1.06, "growth_for_these_energies": {"favours_the_defect": "most", "chemical_potentials_from_elements_at_0_K_eV": {"Sb": -2.3, "Ge": -3.25}, "in_equilibrium_with": ["the phases into which the crystal would decompose, in its place", "solid GeO₂ from the Materials Project", "solid SbO₂ from the Materials Project"]}, "capture_of_a_carrier": {"charge_before": 0, "captures": "electron", "zero_phonon_line_eV": 3.14, "relaxation_energy_eV": 1.93, "mean_phonon_energy_meV": 54, "huang_rhys_factor": 35.8, "classical_barrier_to_nonradiative_capture_eV": 0.19, "emission_peak_if_radiative_eV": 1.2, "emission_width_at_300_K_eV": 0.86}}, "structure": {"cell": {"a": 10.239, "b": 9.358, "c": 5.659, "beta": 109.38}, "sites": [["Zr", "4e", 0, 0.1094, 0.25], ["Ge", "8f", 0.2014, 0.4182, 0.2507], ["O", "8f", 0.1159, 0.0618, 0.6303], ["O", "8f", 0.1339, 0.492, 0.9538], ["O", "8f", 0.1455, 0.2426, 0.23]], "relaxed_in": "r²SCAN", "starting_structure": "a calculated one from the Alexandria database"}, "ground_state": {"method": "r²SCAN", "program": "our DFT code", "energy_above_hull_meV_per_atom": 69, "magnetic_order": "none"}, "notes_on_the_results": {"notes": ["Aligned by the mean electrostatic potential, HSE06's valence-band top lies 0.83 eV below r²SCAN's, and its conduction-band bottom 0.37 eV above r²SCAN's, whose gap is 4.86 eV with the supercell's settings. Unless it is said below, a deep level stays put while those edges move, so its depth changes by that edge's shift.", "The formation energies and levels are from single points in our DFT code with r²SCAN, at the same k-point, on the structures that VASP relaxed: the perfect cell's and the defect's at charges of +1, 0 and −1. The elements' energies are our DFT code's too, as the chemical potentials are. The structures, the spins, the orbitals that decide which states count and the relaxation that follows a capture are VASP's. So are r²SCAN's own gap and band edges above, and the energy by which the perfect crystal traps a carrier, which therefore compares only roughly with the energies here.", "The level (+1/−1) takes more than one electron at once (negative U), and there the charge 0 lies 0.50 eV higher.", "At a charge of +1, it has 5 O at 1.86 to 2.21 Å, where Ge had 4 O at 1.73 to 1.77 Å, and lies 0.4 Å off the site. At a charge of −1, it has 3 O at 1.95 to 2.06 Å, where Ge had 4 O at 1.73 to 1.77 Å (of which 1 O is now 2.73 Å away), and lies 0.5 Å off the site, and one O atom has moved 1.7 Å away from the defect's site.", "These energies put the crystal 69 meV per atom above its competing phases of other formulas, so it is taken as level with them, which narrows the chemical potentials' range or fixes them.", "At a charge of 0 the defect can capture an electron from the conduction-band bottom, which frees 3.14 eV. The atoms then move, and give 1.93 eV to phonons, so the emission peaks at 1.20 eV. Of that relaxation, 0.42 eV is the correction for the cell's size, mostly for the ions' polarisation beyond it. The motion and its forces are only those within the cell. By the forces that set off that motion, the phonons' mean energy is 54 meV, and so the Huang–Rhys factor is 36. That makes the band 0.76 eV wide at half its height in the cold, and 0.86 eV at 300 K. The two states' parabolas cross 0.19 eV up, which is the classical barrier to capture without light. Any error in HSE06's gap passes into these energies. This capture is at the level (0/−1), 2.91 eV above the valence-band top and 3.14 eV below the conduction-band bottom. That isn't among the levels above, since the state at a charge of 0 misses being stable by 0.50 eV where it comes nearest. In that state, with one unpaired electron and 77% of the atoms' spin on one Sb and two O, it has 4 O at 1.92 to 2.03 Å, where Ge had 4 O at 1.73 to 1.77 Å, and lies 0.4 Å off the site, and one O atom has moved 1.0 Å off its site. Stiff modes rule the phonons' mean energy, so the Huang–Rhys factor is a lower bound. The electron is taken from its band's edge, though by this method it first traps itself in this crystal, by 0.37 eV, which would lower the zero-phonon line by as much. In our tests in GaN, this method's emission peaks were 0.15 to 0.9 eV too low.", "O₂ is taken as no richer than at 1000 K and 1 bar, and all else is at 0 K. With the Fermi level less than 1.96 eV above the valence-band top, or less than 1.20 eV below the conduction-band bottom, its energy is below zero, so it would form until it had pushed the Fermi level back. No growth is in equilibrium with so unstable a crystal. Its own atoms' chemical potentials are on average 0.07 eV higher than those that are used, and one element's may be many times that, which would shift the formation energies, but not the levels.", "Only the nearest neighbours are listed, so longer bonds may be left out. HSE06 often makes so wide a gap too narrow, by a few tenths of an eV or, in the widest, by over 2 eV, so levels may lie further from one edge or both than is given, and one just inside the true gap may be missed. The edges' error also passes into the formation energies of charged states, and of those with a shallow or localised carrier."]}, "run_times": {"this_property": ["Our DFT code, r²SCAN single point (18 atoms, 36 k-points): 9 s on 4 vCPUs (AMD EPYC).", "Our DFT code, HSE06 single point with band energies (18 atoms, 24 k-points, bands at 1 k-point): 59 s on 16 vCPUs (AMD EPYC).", "Our DFT code, r²SCAN single point with band energies (18 atoms, 75 k-points, bands at 4 k-points): 16 s on 4 vCPUs (AMD EPYC).", "Our DFT code, r²SCAN DFPT Γ-point phonons, permittivity and Born charges with their ground state (18 atoms, 36 k-points, further k-points of its own for the field's response): 51 s on 16 vCPUs (AMD EPYC).", "pydefect, finite-size charge corrections, 13 runs: 1 to 4 s each on 4 vCPUs (AMD EPYC), summing to 36 s.", "Our DFT code, r²SCAN single point, 4 runs (72 atoms, 1 k-point): from 31 s (spin-polarised) to 2.4 min (charged cell) on 4 vCPUs (Intel Xeon), summing to 5.7 min.", "Its runs, timed or not, include those on the perfect crystal, and any on an element, but not those behind its hull of competing phases."]}}